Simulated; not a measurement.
{"formula": "W3MoSe8", "space_group": "P-6m2", "property": "refractive index and optical absorption", "method": {"name": "r²SCAN+rVV10 by independent particles, moved to HSE06's gap, without excitons, local fields, phonons or spin–orbit coupling", "program": "dft", "known_error": "In our tests on 54 crystals with direct gaps over 1.2 eV, it missed the refractive index measured below the gap by 3% on average, while Abbe numbers were about a quarter too high, and absorption near the edge was often only half the measured."}, "notes": ["Local fields would lower the index and the absorption most for light polarised perpendicular to its layers. In our tests on four layered semiconductors, that index less the one within the layers was 0.2 to 0.6 too high, so a large birefringence may be half the real one, and a small one many times too small or of the wrong sign. If p, d or f levels of W form a band edge, spin–orbit coupling mixes them, which can brighten a weak or forbidden transition, though not one that parity forbids, and can shrink the spread between polarisations.", "The onsets share the error of HSE06's gap. In our tests on 150 semiconductors to which it gave 1 to 4 eV, HSE06 missed the measured gap by 0.3 eV on average, and was up to about 1 eV too narrow in ionic ones."], "caution": "Some of these results are doubtful; see the notes after them.", "values": {"refractive_index_at_long_wavelengths": 3.49, "electronic_permittivity": 12.2, "refractive_index_at_589_nm": 4.31, "refractive_index_at_589_nm_by_polarisation": {"across c": 4.75, "along c": 3.29}, "birefringence_at_long_wavelengths": 0.69, "birefringence_at_589_nm": 1.46, "abbe_number": null, "onset_of_direct_absorption_at_1_per_μm_eV": 1.91, "onset_above_band_gap_eV": 0.48, "onset_of_direct_absorption_at_10_per_μm_eV": 2.07, "direct_absorption_at_589_nm_per_μm": 12, "efficiency_of_an_ideal_solar_cell_0.5_μm_thick_by_direct_absorption_percent": 19.1}, "structure": {"cell": {"a": 3.301, "c": 26.271}, "sites": [["W", "1a", 0, 0, 0], ["W", "2h", "1/3", "2/3", 0.2502], ["Mo", "1b", 0, 0, 0.5], ["Se", "2g", 0, 0, 0.1869], ["Se", "2g", 0, 0, 0.3136], ["Se", "2h", "1/3", "2/3", 0.0634], ["Se", "2h", "1/3", "2/3", 0.4369]], "relaxed_in": "r²SCAN+rVV10", "starting_structure": "an ordered model of a disordered alloy, made by putting other elements into a structure from the Materials Project or the Crystallography Open Database and relaxing it with the learned potential PET-OMat"}, "ground_state": {"method": "r²SCAN+rVV10", "program": "dft", "energy_above_hull_meV_per_atom": 1, "magnetic_order": "none"}, "notes_on_the_results": {"notes": ["Every transition is moved up by 0.31 eV, which makes the least direct gap 1.63 eV, as in HSE06. The band gap in HSE06 is 1.43 eV, and without phonons nothing is absorbed between the two.", "The transition across r²SCAN+rVV10's least direct gap, at K, is weak: its Kane energy 2|p|²/m is 0.08 eV, as a mean over polarisations (0.12 across c and 0.00 along c). The first transition at that point whose mean Kane energy is 1 eV or more lies 0.30 eV higher.", "Some polarisation reaches 1 per μm at 1.90 eV, and at 2.57 eV all of them do, a spread of 0.68 eV. By axis, it is first reached at 1.90 eV across c and 2.57 eV along c.", "Up to 9 eV, the mean ε₂, smoothed, has peaks of 16 at 3.4 eV, 14 at 4.8 eV and 13 at 6.1 eV.", "Light of 589 nm lies above the direct gap, so the index there is the real part of a complex one, which we haven't tested and which can change fast with the wavelength. The mean index rises by 0.2839 from 656 to 486 nm, for an Abbe number of 11.6, which doesn't count, since the crystal absorbs at or near those wavelengths.", "Sunlight (AM1.5G) offers 31.8 mA/cm² above the band gap of 1.43 eV, of which a film 500 nm thick on a mirror, with no reflection at its front, absorbs 18.6 by direct transitions. With only the radiative loss of a perfect absorber with that gap, a film's efficiency would be 19.1%.", "Spin–orbit coupling, which is left out, narrows the least direct gap by 0.26 eV, and may move the onsets by as much.", "The remaining notes are on the crystal's structure and ground state.", "At its size, the gap in r²SCAN+rVV10 is typically 20 to 40% too narrow, by our tests, and can be under half the real one."]}, "run_times": {"this_property": ["HSE06 single point with band energies (12 atoms, 64 k-points, bands at 5 k-points): 46 s on 16 vCPUs (AMD EPYC).", "r²SCAN+rVV10 single point with independent-particle optics, 2 runs (12 atoms, 162 k-points): 49 s (1 k-point for the optics, 38 empty bands) and 11 min (68 empty bands) on 4 vCPUs (AMD EPYC).", "Together these used 59 vCPU-minutes."]}}